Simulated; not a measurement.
{"formula": "BiCuPdSe3", "space_group": "P2_12_12_1", "property": "point defect", "of": {"defect": "Ni on Cu's site"}, "method": {"name": "r²SCAN supercell at one k-point, searched from several starting structures in PBEsol, corrected for its size, and set against HSE06's band edges", "program": "VASP 6.6.1, with our DFT code for the band edges and the permittivity, and pydefect 0.10.1 for the correction", "known_error": "Twenty-nine levels of Ti to Cu, nearly all in tetrahedral semiconductors, were 0.2 eV from measured ones on average, but both in gaps of over 3.5 eV were 0.8 too high; formation energies were 0.5 eV off for Schottky and Frenkel pairs, nearly all in halides, and a like calculation of neutral oxygen vacancies was 0.8 eV off."}, "notes": ["Charges from +3 to −1 were calculated, in a supercell of 48 atoms whose images lie 9.5 Å apart. There, at one mean-value k-point, away from Γ, VASP relaxed 25 defect structures with PBEsol, and then, with r²SCAN, the best at each charge that the defect held. A relaxation stops, often at its first step in the second functional, once it is predicted to gain under 4 meV more in the first or 8 meV in the second, and that gain is counted. One that runs out of steps may have up to 50 meV left. The size correction (after Kumagai and Oba) uses a static permittivity of 29 to 35 by axis, from our DFT code's perturbation theory with r²SCAN. That functional gives this crystal a direct gap of only 0.53 eV, so the permittivity is a rough one, from a coarse k-mesh that avoids the points of high symmetry.", "The remaining notes are on the crystal's structure and ground state.", "r²SCAN puts Cu's and Ag's filled d levels too high, so such a compound's gap is typically 0.6 to 1.1 eV too narrow, and can close."], "caution": "Some of these results are doubtful; see the notes after them.", "structure": {"cell": {"a": 5.125, "b": 8.054, "c": 13.437}, "sites": [["Bi", "4a", 0.0879, 0.1216, 0.1326], ["Cu", "4a", 0.0301, 0.1147, 0.4393], ["Pd", "4a", 0.0068, 0.6342, 0.7503], ["Se", "4a", 0.2284, 0.1331, 0.9124], ["Se", "4a", 0.2331, 0.6331, 0.9142], ["Se", "4a", 0.2463, 0.3822, 0.7026]], "relaxed_in": "r²SCAN", "starting_structure": "a measured one from the Crystallography Open Database"}, "values": {"host_band_gap_eV": 1.0, "stable_charges": [1, 0, -1], "further_charges_may_be_stable": true, "transition_levels": [{"charges": "+1/0", "above_valence_band_eV": 0.65, "below_conduction_band_eV": 0.36}, {"charges": "0/-1", "above_valence_band_eV": 0.88, "below_conduction_band_eV": 0.12}], "formation_energy_with_fermi_level_at_valence_band_top_eV": {"+3": 0.51, "+1": -0.24, "0": 0.41, "-1": 1.29}, "formation_energy_with_fermi_level_in_mid_gap_eV": 0.27, "growth_for_these_energies": {"favours_the_defect": "most", "chemical_potentials_from_elements_at_0_K_eV": {"Ni": -0.29, "Cu": -0.15}, "in_equilibrium_with": ["solid Bi₂Se₃ from the Materials Project", "solid PdSe from the Materials Project", "solid BiPdSe from the Materials Project", "solid Ni₃Se₄ from the Materials Project"]}, "unpaired_electrons": {"+1": 2, "0": 1, "-1": 0}, "capture_of_a_carrier": {"charge_before": 0, "captures": "hole", "zero_phonon_line_eV": 0.65, "relaxation_energy_eV": 0.08, "mean_phonon_energy_meV": null, "huang_rhys_factor": null, "classical_barrier_to_nonradiative_capture_eV": null, "emission_peak_if_radiative_eV": 0.57, "emission_width_at_300_K_eV": 0.15}}, "ground_state": {"method": "r²SCAN", "program": "our DFT code", "energy_above_hull_meV_per_atom": 0, "magnetic_order": "none"}, "notes_on_the_results": {"notes": ["Aligned by the mean electrostatic potential, HSE06's valence-band top lies 0.43 eV below r²SCAN's, and its conduction-band bottom 0.09 eV above r²SCAN's, whose gap is 0.48 eV with the supercell's settings. These values leave out spin–orbit coupling, which narrows the ground state's gap by 0.09 eV. Unless it is said below, a deep level stays put while those edges move, so its depth changes by that edge's shift.", "At a charge of +1, with two unpaired electrons and 67% of the atoms' spin on one Ni, it has 4 Se at 2.35 to 2.38 Å, where Cu had 4 Se at 2.39 Å. At a charge of 0, with one unpaired electron and 71% of the atoms' spin on one Ni, it has 4 Se at 2.34 Å, where Cu had 4 Se at 2.39 Å. At a charge of −1, it has 4 Se at 2.31 Å, where Cu had 4 Se at 2.39 Å.", "At a charge of 0 the defect can capture a hole from the valence-band top, which frees 0.65 eV. The atoms then move, by 2.5 amu^½ Å in mass-weighted distance, and give 0.08 eV to phonons, so the emission peaks at 0.57 eV. Of that relaxation, 0.03 eV is the correction for the cell's size, mostly for the ions' polarisation beyond it. The motion and its forces are only those within the cell. They relax too little within the cell for the phonons' energy to be told from noise, but by a classical estimate the band is 0.15 eV wide at half its height at 300 K. As it came, that energy is 16 meV, for a Huang–Rhys factor of 4.8, which is only for information. The two states' parabolas cross 1.1 eV up, which is the classical barrier to capture without light. Any error in HSE06's gap passes into these energies. This isn't the light of a transition within Ni's own d or f shells, which wasn't calculated. With so little relaxation the barrier can't be told from noise either. In our tests in GaN, this method's emission peaks were 0.15 to 0.9 eV too low.", "Where Ni has a partly filled d or f shell, its levels are less sure, since r²SCAN misplaces such a shell. At a charge of +3 a state with two unpaired electrons lay lowest in PBEsol, but had some of its charge in a band. So the one that was kept, with no unpaired electrons, may be an excited state, and that charge more stable than it seems.", "With the Fermi level less than 0.24 eV above the valence-band top its energy is below zero, so it would form until it had pushed the Fermi level back.", "At a charge of +3, where it isn't stable, the last carriers may be the band's own, which only so small a cell holds near the defect. The charge 0 is stable by only 0.12 eV, which is within this method's error, so it may not be stable at all. Only the nearest neighbours are listed, so longer bonds may be left out.", "The remaining notes are on the crystal's structure and ground state.", "The ground state's band edges weren't searched for again with spin–orbit coupling, so its gap with that may be too wide."]}, "run_times": {"this_property": ["Our DFT code, HSE06 single point with band energies (24 atoms, 30 k-points, bands at 9 k-points): 12 min on 32 vCPUs (AMD EPYC).", "Our DFT code, r²SCAN single point with band energies (24 atoms, 54 k-points, bands at 4 k-points): 23 s on 16 vCPUs (AMD EPYC).", "Our DFT code, r²SCAN DFPT permittivity and Born charges with their ground state (24 atoms, 30 k-points): 36 min on 16 vCPUs (AMD EPYC).", "Our DFT code, r²SCAN DFPT Γ-point phonons with their ground state (24 atoms, 30 k-points): 6.2 h on 16 vCPUs (AMD EPYC).", "pydefect, finite-size charge corrections, 27 runs: 1 to 3 s each on 4 vCPUs, summing to 62 s.", "Its runs, timed or not, include those on the perfect crystal, and any on an element, but not those behind its hull of competing phases."]}}